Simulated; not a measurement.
{"series": "H at one Ga vacancy (at Ga120, a vacancy of Ga) in a stack of Si₃N₄ on the polar faces of Al₀.₂₅Ga₀.₇₅N, by the number of passivating atoms", "what_changes": "the number of passivating atoms", "about": "These values are gathered from the members' own records, and the series may have further members that aren't given here. A pair of members is compared in the methods that have both. The methods disagree on it if two put it in opposite orders, each by more than any stated margin, and it's otherwise too close to tell if one is within that margin. Signs are counted likewise. A percentage is null where the mean size is within the margin. Agreement between methods doesn't show that they're right.", "quantities": [{"quantity": "the binding energy against the free atoms or radicals, in eV, with the Fermi level at mid-gap in Al₀.₂₅Ga₀.₇₅N", "methods_and_checks": ["Plane-wave PAW DFT, with waves that fade out about a cutoff of 510 eV and end at 561, the one k-point (¼, ¼, ¼) and 0.01 eV of Gaussian smearing. The meta-GGA r²SCAN and the screened hybrid HSE06 each relaxed all the atoms, at a fixed lattice. The learned potential PET-MAD proposed the forms. Each defect is in its lowest held charge, and a group such as OH is whole unless a note says otherwise. A layer's band edges are calculated apart, in the same functional on a k-mesh, and lined up by the potential at its inner atoms. They are the bulk material's, and lack a thin layer's confinement, though a monolayer's are those of the lone sheet. A crystal's have r²SCAN's shift from spin–orbit coupling, which nothing else has, and a glass's lie in the tails of its bands. Against 10 measured activation energies of H₂'s reaction with dangling bonds and of the H's loss, with zero-point terms, HSE06 was 0.35 eV off on average (16% of their size). That missed our marks, but beat predicting no change between like cases. The others' mean misses were: HISS 0.36 eV (17%), r²SCAN 0.39 eV (18%). At the Si and Ge of a channel, its barriers counted from H₂ in the gas were on average 0.33 eV too low (21%), and its energies to free an H atom 0.48 eV too high (18%). Some of the measured barriers count from H₂ dissolved in the oxide, which could move that first error by 0.1 eV (6%) either way. Those are all in Si, SiGe, SiC or SiO₂, and no other material's, passivant's or step's energy was checked. r²SCAN's anharmonic X–H stretches were on average 2.6% from 12 measured ones, some of them on free surfaces. That failed our check, as it did no better between like cases than predicting no change. Against 10 measured levels of dangling bonds at Si and SiC under SiO₂, HSE06 was 0.58 eV off on average (28% of the gap). That failed our check, as it did no better between like cases than predicting no change. On Si its +1/0 levels were on average 0.31 eV too low (28%), and its 0/−1 levels 0.13 eV too high (12%). On SiC those of a C adatom over a second-layer C, which may not be the measured centre, were 2.01 eV too high (62%). On the hollow site, which was tried afterwards, its +1/0 level was 0.43 eV too low (13%), and its 0/−1 level 0.92 eV too high (28%). Against 46 measured levels of main-group defects in bulk crystals, placed in the middle of such stacks' channels, HSE06 gave a value for 43, and was 0.13 eV off on average (7% of the gap). That missed our marks, but beat predicting no change between like cases. Against 24 measured levels of transition metals placed likewise, HSE06 was 0.18 eV off on average (13% of the gap). That passed our check. Against 9 measured levels in insulators, which are less surely assigned, HSE06 gave a value for 7, and was 0.54 eV off on average (8% of the insulator's calculated gap), mostly too low. That missed our marks, but beat predicting no change between like cases. Against 36 measured valence offsets at insulators, HSE06 was 0.73 eV off on average (36% of their size), mostly too low. That missed our marks, but beat predicting no change between like cases. HSE06's isotropic hyperfine couplings were a median of 22% from 9 measured ones. That missed our marks, but beat predicting no change between like cases. For Si₃N₄ on the polar faces of Al₀.₂₅Ga₀.₇₅N, the HSE06 barrier for holes from Al₀.₂₅Ga₀.₇₅N into amorphous Si₃N₄, at its (0001) face, is 0.83 eV (19% of the latter layer's calculated gap) under one laboratory's measurement. For Si₃N₄ on the polar faces of Al₀.₂₅Ga₀.₇₅N, the HSE06 barrier for electrons from Al₀.₂₅Ga₀.₇₅N into amorphous Si₃N₄, at its (0001) face, is 0.70 eV (94%) over one laboratory's measurement. At the nitride's K centre (a dangling bond on Si with three N behind it), HSE06 had the neutral's spin on that Si, as measured, at 6 of 6 sites, and the measured negative U at 2 of 6 sites (with no value at 1). The mean of its two levels was 1.22 eV too low (27% of the gap). This is no independent check. "], "members": [{"member": "H", "note": "At mid-gap HSE06 has the charge −1 when bare, and −1 with the passivant. Bare: In HSE06's charge +4, +3 and +2 a neighbouring N has moved into the vacant site and left its own, which makes another defect. So a level between such a charge and another joins two different defects. Bare: In HSE06 these atoms have left their sites in the clean stack, by up to 2.9 Å: in charge +2, N104. The energies and levels of such a charge include that rearrangement. Bare: In charge +1 the atoms ended in different forms in HSE06 and r²SCAN, so part of their difference is one of structure. With the passivant: In HSE06's charge +4, +3 and +2 a neighbouring N has moved into the vacant site and left its own, which makes another defect. So a level between such a charge and another joins two different defects. With the passivant: In HSE06 these atoms have left their sites in the clean stack, by up to 3.0 Å: in charge +4, +3 and +2, N104. The energies and levels of such a charge include that rearrangement. With the passivant: In charge +1 the atoms ended in different forms in HSE06 and r²SCAN, so part of their difference is one of structure.", "HSE06": 5.03, "HISS": 5.03, "r²SCAN": 4.92}, {"member": "2 H", "note": "At mid-gap HSE06 has the charge −1 when bare, and −1 with the passivant. Bare: In HSE06's charge +4, +3 and +2 a neighbouring N has moved into the vacant site and left its own, which makes another defect. So a level between such a charge and another joins two different defects. Bare: In HSE06 these atoms have left their sites in the clean stack, by up to 2.9 Å: in charge +2, N104. The energies and levels of such a charge include that rearrangement. Bare: In charge +1 the atoms ended in different forms in HSE06 and r²SCAN, so part of their difference is one of structure. ", "HSE06": 9.74, "HISS": 9.81, "r²SCAN": 9.52}, {"member": "3 H", "note": "At mid-gap HSE06 has the charge −1 when bare, and 0 with the passivant. Bare: In HSE06's charge +4, +3 and +2 a neighbouring N has moved into the vacant site and left its own, which makes another defect. So a level between such a charge and another joins two different defects. Bare: In HSE06 these atoms have left their sites in the clean stack, by up to 2.9 Å: in charge +2, N104. The energies and levels of such a charge include that rearrangement. Bare: In charge +1 the atoms ended in different forms in HSE06 and r²SCAN, so part of their difference is one of structure. ", "HSE06": 13.84, "HISS": 13.97, "r²SCAN": 13.43}], "agreement": {"margin": 0.05, "all methods": {"on_each_member's_sign": {"agree": 3, "disagree": 0}, "on_each_pair's_order": {"agree": 3, "disagree": 0}}, "HISS against HSE06": {"on_each_member's_sign": {"agree": 3, "disagree": 0}, "on_each_pair's_order": {"agree": 3, "disagree": 0}, "mean_difference": 0.0667, "mean_absolute_difference_as_percent_of_the_mean_size": 0.7, "mean_absolute_difference_in_changes_between_members_as_percent_of_their_mean_size": 1.5}, "r²SCAN against HSE06": {"on_each_member's_sign": {"agree": 3, "disagree": 0}, "on_each_pair's_order": {"agree": 3, "disagree": 0}, "mean_difference": -0.247, "mean_absolute_difference_as_percent_of_the_mean_size": 2.6, "mean_absolute_difference_in_changes_between_members_as_percent_of_their_mean_size": 3.4}}}, {"quantity": "the energy that passivation takes up, in eV, with atoms exchanged with their elements and the Fermi level at mid-gap in Al₀.₂₅Ga₀.₇₅N", "methods_and_checks": ["Plane-wave PAW DFT, with waves that fade out about a cutoff of 510 eV and end at 561, the one k-point (¼, ¼, ¼) and 0.01 eV of Gaussian smearing. The meta-GGA r²SCAN and the screened hybrid HSE06 each relaxed all the atoms, at a fixed lattice. The learned potential PET-MAD proposed the forms. Each defect is in its lowest held charge, and a group such as OH is whole unless a note says otherwise. A layer's band edges are calculated apart, in the same functional on a k-mesh, and lined up by the potential at its inner atoms. They are the bulk material's, and lack a thin layer's confinement, though a monolayer's are those of the lone sheet. A crystal's have r²SCAN's shift from spin–orbit coupling, which nothing else has, and a glass's lie in the tails of its bands. Against 10 measured activation energies of H₂'s reaction with dangling bonds and of the H's loss, with zero-point terms, HSE06 was 0.35 eV off on average (16% of their size). That missed our marks, but beat predicting no change between like cases. The others' mean misses were: HISS 0.36 eV (17%), r²SCAN 0.39 eV (18%). At the Si and Ge of a channel, its barriers counted from H₂ in the gas were on average 0.33 eV too low (21%), and its energies to free an H atom 0.48 eV too high (18%). Some of the measured barriers count from H₂ dissolved in the oxide, which could move that first error by 0.1 eV (6%) either way. Those are all in Si, SiGe, SiC or SiO₂, and no other material's, passivant's or step's energy was checked. r²SCAN's anharmonic X–H stretches were on average 2.6% from 12 measured ones, some of them on free surfaces. That failed our check, as it did no better between like cases than predicting no change. Against 10 measured levels of dangling bonds at Si and SiC under SiO₂, HSE06 was 0.58 eV off on average (28% of the gap). That failed our check, as it did no better between like cases than predicting no change. On Si its +1/0 levels were on average 0.31 eV too low (28%), and its 0/−1 levels 0.13 eV too high (12%). On SiC those of a C adatom over a second-layer C, which may not be the measured centre, were 2.01 eV too high (62%). On the hollow site, which was tried afterwards, its +1/0 level was 0.43 eV too low (13%), and its 0/−1 level 0.92 eV too high (28%). Against 46 measured levels of main-group defects in bulk crystals, placed in the middle of such stacks' channels, HSE06 gave a value for 43, and was 0.13 eV off on average (7% of the gap). That missed our marks, but beat predicting no change between like cases. Against 24 measured levels of transition metals placed likewise, HSE06 was 0.18 eV off on average (13% of the gap). That passed our check. Against 9 measured levels in insulators, which are less surely assigned, HSE06 gave a value for 7, and was 0.54 eV off on average (8% of the insulator's calculated gap), mostly too low. That missed our marks, but beat predicting no change between like cases. Against 36 measured valence offsets at insulators, HSE06 was 0.73 eV off on average (36% of their size), mostly too low. That missed our marks, but beat predicting no change between like cases. HSE06's isotropic hyperfine couplings were a median of 22% from 9 measured ones. That missed our marks, but beat predicting no change between like cases. For Si₃N₄ on the polar faces of Al₀.₂₅Ga₀.₇₅N, the HSE06 barrier for holes from Al₀.₂₅Ga₀.₇₅N into amorphous Si₃N₄, at its (0001) face, is 0.83 eV (19% of the latter layer's calculated gap) under one laboratory's measurement. For Si₃N₄ on the polar faces of Al₀.₂₅Ga₀.₇₅N, the HSE06 barrier for electrons from Al₀.₂₅Ga₀.₇₅N into amorphous Si₃N₄, at its (0001) face, is 0.70 eV (94%) over one laboratory's measurement. At the nitride's K centre (a dangling bond on Si with three N behind it), HSE06 had the neutral's spin on that Si, as measured, at 6 of 6 sites, and the measured negative U at 2 of 6 sites (with no value at 1). The mean of its two levels was 1.22 eV too low (27% of the gap). This is no independent check. "], "members": [{"member": "H", "note": "At mid-gap HSE06 has the charge −1 when bare, and −1 with the passivant. Bare: In HSE06's charge +4, +3 and +2 a neighbouring N has moved into the vacant site and left its own, which makes another defect. So a level between such a charge and another joins two different defects. Bare: In HSE06 these atoms have left their sites in the clean stack, by up to 2.9 Å: in charge +2, N104. The energies and levels of such a charge include that rearrangement. Bare: In charge +1 the atoms ended in different forms in HSE06 and r²SCAN, so part of their difference is one of structure. With the passivant: In HSE06's charge +4, +3 and +2 a neighbouring N has moved into the vacant site and left its own, which makes another defect. So a level between such a charge and another joins two different defects. With the passivant: In HSE06 these atoms have left their sites in the clean stack, by up to 3.0 Å: in charge +4, +3 and +2, N104. The energies and levels of such a charge include that rearrangement. With the passivant: In charge +1 the atoms ended in different forms in HSE06 and r²SCAN, so part of their difference is one of structure.", "HSE06": -2.77, "HISS": -2.77, "r²SCAN": -2.59}, {"member": "2 H", "note": "At mid-gap HSE06 has the charge −1 when bare, and −1 with the passivant. Bare: In HSE06's charge +4, +3 and +2 a neighbouring N has moved into the vacant site and left its own, which makes another defect. So a level between such a charge and another joins two different defects. Bare: In HSE06 these atoms have left their sites in the clean stack, by up to 2.9 Å: in charge +2, N104. The energies and levels of such a charge include that rearrangement. Bare: In charge +1 the atoms ended in different forms in HSE06 and r²SCAN, so part of their difference is one of structure. ", "HSE06": -5.21, "HISS": -5.29, "r²SCAN": -4.85}, {"member": "3 H", "note": "At mid-gap HSE06 has the charge −1 when bare, and 0 with the passivant. Bare: In HSE06's charge +4, +3 and +2 a neighbouring N has moved into the vacant site and left its own, which makes another defect. So a level between such a charge and another joins two different defects. Bare: In HSE06 these atoms have left their sites in the clean stack, by up to 2.9 Å: in charge +2, N104. The energies and levels of such a charge include that rearrangement. Bare: In charge +1 the atoms ended in different forms in HSE06 and r²SCAN, so part of their difference is one of structure. ", "HSE06": -7.04, "HISS": -7.19, "r²SCAN": -6.42}], "agreement": {"margin": 0.05, "all methods": {"on_each_member's_sign": {"agree": 3, "disagree": 0}, "on_each_pair's_order": {"agree": 3, "disagree": 0}}, "HISS against HSE06": {"on_each_member's_sign": {"agree": 3, "disagree": 0}, "on_each_pair's_order": {"agree": 3, "disagree": 0}, "mean_difference": -0.0767, "mean_absolute_difference_as_percent_of_the_mean_size": 1.5, "mean_absolute_difference_in_changes_between_members_as_percent_of_their_mean_size": 3.5}, "r²SCAN against HSE06": {"on_each_member's_sign": {"agree": 3, "disagree": 0}, "on_each_pair's_order": {"agree": 3, "disagree": 0}, "mean_difference": 0.387, "mean_absolute_difference_as_percent_of_the_mean_size": 7.7, "mean_absolute_difference_in_changes_between_members_as_percent_of_their_mean_size": 10.3}}}, {"quantity": "the level +2/+1 with the passivant, in eV over the valence edge of Al₀.₂₅Ga₀.₇₅N", "methods_and_checks": ["Plane-wave PAW DFT, with waves that fade out about a cutoff of 510 eV and end at 561, the one k-point (¼, ¼, ¼) and 0.01 eV of Gaussian smearing. The meta-GGA r²SCAN and the screened hybrid HSE06 each relaxed all the atoms, at a fixed lattice. The learned potential PET-MAD proposed the forms. Each defect is in its lowest held charge, and a group such as OH is whole unless a note says otherwise. A layer's band edges are calculated apart, in the same functional on a k-mesh, and lined up by the potential at its inner atoms. They are the bulk material's, and lack a thin layer's confinement, though a monolayer's are those of the lone sheet. A crystal's have r²SCAN's shift from spin–orbit coupling, which nothing else has, and a glass's lie in the tails of its bands. Against 10 measured activation energies of H₂'s reaction with dangling bonds and of the H's loss, with zero-point terms, HSE06 was 0.35 eV off on average (16% of their size). That missed our marks, but beat predicting no change between like cases. The others' mean misses were: HISS 0.36 eV (17%), r²SCAN 0.39 eV (18%). At the Si and Ge of a channel, its barriers counted from H₂ in the gas were on average 0.33 eV too low (21%), and its energies to free an H atom 0.48 eV too high (18%). Some of the measured barriers count from H₂ dissolved in the oxide, which could move that first error by 0.1 eV (6%) either way. Those are all in Si, SiGe, SiC or SiO₂, and no other material's, passivant's or step's energy was checked. r²SCAN's anharmonic X–H stretches were on average 2.6% from 12 measured ones, some of them on free surfaces. That failed our check, as it did no better between like cases than predicting no change. Against 10 measured levels of dangling bonds at Si and SiC under SiO₂, HSE06 was 0.58 eV off on average (28% of the gap). That failed our check, as it did no better between like cases than predicting no change. On Si its +1/0 levels were on average 0.31 eV too low (28%), and its 0/−1 levels 0.13 eV too high (12%). On SiC those of a C adatom over a second-layer C, which may not be the measured centre, were 2.01 eV too high (62%). On the hollow site, which was tried afterwards, its +1/0 level was 0.43 eV too low (13%), and its 0/−1 level 0.92 eV too high (28%). Against 46 measured levels of main-group defects in bulk crystals, placed in the middle of such stacks' channels, HSE06 gave a value for 43, and was 0.13 eV off on average (7% of the gap). That missed our marks, but beat predicting no change between like cases. Against 24 measured levels of transition metals placed likewise, HSE06 was 0.18 eV off on average (13% of the gap). That passed our check. Against 9 measured levels in insulators, which are less surely assigned, HSE06 gave a value for 7, and was 0.54 eV off on average (8% of the insulator's calculated gap), mostly too low. That missed our marks, but beat predicting no change between like cases. Against 36 measured valence offsets at insulators, HSE06 was 0.73 eV off on average (36% of their size), mostly too low. That missed our marks, but beat predicting no change between like cases. HSE06's isotropic hyperfine couplings were a median of 22% from 9 measured ones. That missed our marks, but beat predicting no change between like cases. For Si₃N₄ on the polar faces of Al₀.₂₅Ga₀.₇₅N, the HSE06 barrier for holes from Al₀.₂₅Ga₀.₇₅N into amorphous Si₃N₄, at its (0001) face, is 0.83 eV (19% of the latter layer's calculated gap) under one laboratory's measurement. For Si₃N₄ on the polar faces of Al₀.₂₅Ga₀.₇₅N, the HSE06 barrier for electrons from Al₀.₂₅Ga₀.₇₅N into amorphous Si₃N₄, at its (0001) face, is 0.70 eV (94%) over one laboratory's measurement. At the nitride's K centre (a dangling bond on Si with three N behind it), HSE06 had the neutral's spin on that Si, as measured, at 6 of 6 sites, and the measured negative U at 2 of 6 sites (with no value at 1). The mean of its two levels was 1.22 eV too low (27% of the gap). This is no independent check. "], "members": [{"member": "H", "note": "In HSE06 these two charges are never the lowest together. Bare: In HSE06's charge +4, +3 and +2 a neighbouring N has moved into the vacant site and left its own, which makes another defect. So a level between such a charge and another joins two different defects. Bare: In HSE06 these atoms have left their sites in the clean stack, by up to 2.9 Å: in charge +2, N104. The energies and levels of such a charge include that rearrangement. Bare: In charge +1 the atoms ended in different forms in HSE06 and r²SCAN, so part of their difference is one of structure. With the passivant: In HSE06's charge +4, +3 and +2 a neighbouring N has moved into the vacant site and left its own, which makes another defect. So a level between such a charge and another joins two different defects. With the passivant: In HSE06 these atoms have left their sites in the clean stack, by up to 3.0 Å: in charge +4, +3 and +2, N104. The energies and levels of such a charge include that rearrangement. With the passivant: In charge +1 the atoms ended in different forms in HSE06 and r²SCAN, so part of their difference is one of structure.", "HSE06": 0.64, "HISS": 0.4, "TASK": -0.6, "r²SCAN": 1.19}, {"member": "2 H", "note": "Bare: In HSE06's charge +4, +3 and +2 a neighbouring N has moved into the vacant site and left its own, which makes another defect. So a level between such a charge and another joins two different defects. Bare: In HSE06 these atoms have left their sites in the clean stack, by up to 2.9 Å: in charge +2, N104. The energies and levels of such a charge include that rearrangement. Bare: In charge +1 the atoms ended in different forms in HSE06 and r²SCAN, so part of their difference is one of structure. ", "HSE06": 0.31, "HISS": 0.8, "TASK": -0.16}], "agreement": {"margin": 0.05, "HISS against HSE06": {"on_each_member's_sign": {"agree": 2, "disagree": 0}, "on_each_pair's_order": {"agree": 0, "disagree": 1}, "mean_difference": 0.125, "mean_absolute_difference_as_percent_of_the_mean_size": 76.8, "mean_absolute_difference_in_changes_between_members_as_percent_of_their_mean_size": 221.2}, "TASK against HSE06": {"on_each_member's_sign": {"agree": 0, "disagree": 2}, "on_each_pair's_order": {"agree": 0, "disagree": 1}, "mean_difference": -0.855, "mean_absolute_difference_as_percent_of_the_mean_size": 180.0, "mean_absolute_difference_in_changes_between_members_as_percent_of_their_mean_size": 233.3}}}, {"quantity": "the level +1/0 with the passivant, in eV over the valence edge of Al₀.₂₅Ga₀.₇₅N", "methods_and_checks": ["Plane-wave PAW DFT, with waves that fade out about a cutoff of 510 eV and end at 561, the one k-point (¼, ¼, ¼) and 0.01 eV of Gaussian smearing. The meta-GGA r²SCAN and the screened hybrid HSE06 each relaxed all the atoms, at a fixed lattice. The learned potential PET-MAD proposed the forms. Each defect is in its lowest held charge, and a group such as OH is whole unless a note says otherwise. A layer's band edges are calculated apart, in the same functional on a k-mesh, and lined up by the potential at its inner atoms. They are the bulk material's, and lack a thin layer's confinement, though a monolayer's are those of the lone sheet. A crystal's have r²SCAN's shift from spin–orbit coupling, which nothing else has, and a glass's lie in the tails of its bands. Against 10 measured activation energies of H₂'s reaction with dangling bonds and of the H's loss, with zero-point terms, HSE06 was 0.35 eV off on average (16% of their size). That missed our marks, but beat predicting no change between like cases. The others' mean misses were: HISS 0.36 eV (17%), r²SCAN 0.39 eV (18%). At the Si and Ge of a channel, its barriers counted from H₂ in the gas were on average 0.33 eV too low (21%), and its energies to free an H atom 0.48 eV too high (18%). Some of the measured barriers count from H₂ dissolved in the oxide, which could move that first error by 0.1 eV (6%) either way. Those are all in Si, SiGe, SiC or SiO₂, and no other material's, passivant's or step's energy was checked. r²SCAN's anharmonic X–H stretches were on average 2.6% from 12 measured ones, some of them on free surfaces. That failed our check, as it did no better between like cases than predicting no change. Against 10 measured levels of dangling bonds at Si and SiC under SiO₂, HSE06 was 0.58 eV off on average (28% of the gap). That failed our check, as it did no better between like cases than predicting no change. On Si its +1/0 levels were on average 0.31 eV too low (28%), and its 0/−1 levels 0.13 eV too high (12%). On SiC those of a C adatom over a second-layer C, which may not be the measured centre, were 2.01 eV too high (62%). On the hollow site, which was tried afterwards, its +1/0 level was 0.43 eV too low (13%), and its 0/−1 level 0.92 eV too high (28%). Against 46 measured levels of main-group defects in bulk crystals, placed in the middle of such stacks' channels, HSE06 gave a value for 43, and was 0.13 eV off on average (7% of the gap). That missed our marks, but beat predicting no change between like cases. Against 24 measured levels of transition metals placed likewise, HSE06 was 0.18 eV off on average (13% of the gap). That passed our check. Against 9 measured levels in insulators, which are less surely assigned, HSE06 gave a value for 7, and was 0.54 eV off on average (8% of the insulator's calculated gap), mostly too low. That missed our marks, but beat predicting no change between like cases. Against 36 measured valence offsets at insulators, HSE06 was 0.73 eV off on average (36% of their size), mostly too low. That missed our marks, but beat predicting no change between like cases. HSE06's isotropic hyperfine couplings were a median of 22% from 9 measured ones. That missed our marks, but beat predicting no change between like cases. For Si₃N₄ on the polar faces of Al₀.₂₅Ga₀.₇₅N, the HSE06 barrier for holes from Al₀.₂₅Ga₀.₇₅N into amorphous Si₃N₄, at its (0001) face, is 0.83 eV (19% of the latter layer's calculated gap) under one laboratory's measurement. For Si₃N₄ on the polar faces of Al₀.₂₅Ga₀.₇₅N, the HSE06 barrier for electrons from Al₀.₂₅Ga₀.₇₅N into amorphous Si₃N₄, at its (0001) face, is 0.70 eV (94%) over one laboratory's measurement. At the nitride's K centre (a dangling bond on Si with three N behind it), HSE06 had the neutral's spin on that Si, as measured, at 6 of 6 sites, and the measured negative U at 2 of 6 sites (with no value at 1). The mean of its two levels was 1.22 eV too low (27% of the gap). This is no independent check. "], "members": [{"member": "H", "note": "Bare: In HSE06's charge +4, +3 and +2 a neighbouring N has moved into the vacant site and left its own, which makes another defect. So a level between such a charge and another joins two different defects. Bare: In HSE06 these atoms have left their sites in the clean stack, by up to 2.9 Å: in charge +2, N104. The energies and levels of such a charge include that rearrangement. Bare: In charge +1 the atoms ended in different forms in HSE06 and r²SCAN, so part of their difference is one of structure. With the passivant: In HSE06's charge +4, +3 and +2 a neighbouring N has moved into the vacant site and left its own, which makes another defect. So a level between such a charge and another joins two different defects. With the passivant: In HSE06 these atoms have left their sites in the clean stack, by up to 3.0 Å: in charge +4, +3 and +2, N104. The energies and levels of such a charge include that rearrangement. With the passivant: In charge +1 the atoms ended in different forms in HSE06 and r²SCAN, so part of their difference is one of structure.", "HSE06": 0.84, "HISS": 1.35, "TASK": 0.28, "r²SCAN": -1.2}, {"member": "2 H", "note": "Bare: In HSE06's charge +4, +3 and +2 a neighbouring N has moved into the vacant site and left its own, which makes another defect. So a level between such a charge and another joins two different defects. Bare: In HSE06 these atoms have left their sites in the clean stack, by up to 2.9 Å: in charge +2, N104. The energies and levels of such a charge include that rearrangement. Bare: In charge +1 the atoms ended in different forms in HSE06 and r²SCAN, so part of their difference is one of structure. ", "HSE06": 0.51, "HISS": 0.61, "TASK": -0.21}, {"member": "3 H", "note": "Bare: In HSE06's charge +4, +3 and +2 a neighbouring N has moved into the vacant site and left its own, which makes another defect. So a level between such a charge and another joins two different defects. Bare: In HSE06 these atoms have left their sites in the clean stack, by up to 2.9 Å: in charge +2, N104. The energies and levels of such a charge include that rearrangement. Bare: In charge +1 the atoms ended in different forms in HSE06 and r²SCAN, so part of their difference is one of structure. ", "HSE06": 0.65, "HISS": 1.15, "TASK": 0.15}], "agreement": {"margin": 0.05, "HISS against HSE06": {"on_each_member's_sign": {"agree": 3, "disagree": 0}, "on_each_pair's_order": {"agree": 3, "disagree": 0}, "mean_difference": 0.37, "mean_absolute_difference_as_percent_of_the_mean_size": 55.5, "mean_absolute_difference_in_changes_between_members_as_percent_of_their_mean_size": 124.2}, "TASK against HSE06": {"on_each_member's_sign": {"agree": 2, "disagree": 1}, "on_each_pair's_order": {"agree": 3, "disagree": 0}, "mean_difference": -0.593, "mean_absolute_difference_as_percent_of_the_mean_size": 89.0, "mean_absolute_difference_in_changes_between_members_as_percent_of_their_mean_size": 66.7}}}, {"quantity": "the level 0/−1 with the passivant, in eV over the valence edge of Al₀.₂₅Ga₀.₇₅N", "methods_and_checks": ["Plane-wave PAW DFT, with waves that fade out about a cutoff of 510 eV and end at 561, the one k-point (¼, ¼, ¼) and 0.01 eV of Gaussian smearing. The meta-GGA r²SCAN and the screened hybrid HSE06 each relaxed all the atoms, at a fixed lattice. The learned potential PET-MAD proposed the forms. Each defect is in its lowest held charge, and a group such as OH is whole unless a note says otherwise. A layer's band edges are calculated apart, in the same functional on a k-mesh, and lined up by the potential at its inner atoms. They are the bulk material's, and lack a thin layer's confinement, though a monolayer's are those of the lone sheet. A crystal's have r²SCAN's shift from spin–orbit coupling, which nothing else has, and a glass's lie in the tails of its bands. Against 10 measured activation energies of H₂'s reaction with dangling bonds and of the H's loss, with zero-point terms, HSE06 was 0.35 eV off on average (16% of their size). That missed our marks, but beat predicting no change between like cases. The others' mean misses were: HISS 0.36 eV (17%), r²SCAN 0.39 eV (18%). At the Si and Ge of a channel, its barriers counted from H₂ in the gas were on average 0.33 eV too low (21%), and its energies to free an H atom 0.48 eV too high (18%). Some of the measured barriers count from H₂ dissolved in the oxide, which could move that first error by 0.1 eV (6%) either way. Those are all in Si, SiGe, SiC or SiO₂, and no other material's, passivant's or step's energy was checked. r²SCAN's anharmonic X–H stretches were on average 2.6% from 12 measured ones, some of them on free surfaces. That failed our check, as it did no better between like cases than predicting no change. Against 10 measured levels of dangling bonds at Si and SiC under SiO₂, HSE06 was 0.58 eV off on average (28% of the gap). That failed our check, as it did no better between like cases than predicting no change. On Si its +1/0 levels were on average 0.31 eV too low (28%), and its 0/−1 levels 0.13 eV too high (12%). On SiC those of a C adatom over a second-layer C, which may not be the measured centre, were 2.01 eV too high (62%). On the hollow site, which was tried afterwards, its +1/0 level was 0.43 eV too low (13%), and its 0/−1 level 0.92 eV too high (28%). Against 46 measured levels of main-group defects in bulk crystals, placed in the middle of such stacks' channels, HSE06 gave a value for 43, and was 0.13 eV off on average (7% of the gap). That missed our marks, but beat predicting no change between like cases. Against 24 measured levels of transition metals placed likewise, HSE06 was 0.18 eV off on average (13% of the gap). That passed our check. Against 9 measured levels in insulators, which are less surely assigned, HSE06 gave a value for 7, and was 0.54 eV off on average (8% of the insulator's calculated gap), mostly too low. That missed our marks, but beat predicting no change between like cases. Against 36 measured valence offsets at insulators, HSE06 was 0.73 eV off on average (36% of their size), mostly too low. That missed our marks, but beat predicting no change between like cases. HSE06's isotropic hyperfine couplings were a median of 22% from 9 measured ones. That missed our marks, but beat predicting no change between like cases. For Si₃N₄ on the polar faces of Al₀.₂₅Ga₀.₇₅N, the HSE06 barrier for holes from Al₀.₂₅Ga₀.₇₅N into amorphous Si₃N₄, at its (0001) face, is 0.83 eV (19% of the latter layer's calculated gap) under one laboratory's measurement. For Si₃N₄ on the polar faces of Al₀.₂₅Ga₀.₇₅N, the HSE06 barrier for electrons from Al₀.₂₅Ga₀.₇₅N into amorphous Si₃N₄, at its (0001) face, is 0.70 eV (94%) over one laboratory's measurement. At the nitride's K centre (a dangling bond on Si with three N behind it), HSE06 had the neutral's spin on that Si, as measured, at 6 of 6 sites, and the measured negative U at 2 of 6 sites (with no value at 1). The mean of its two levels was 1.22 eV too low (27% of the gap). This is no independent check. "], "members": [{"member": "H", "note": "Bare: In HSE06's charge +4, +3 and +2 a neighbouring N has moved into the vacant site and left its own, which makes another defect. So a level between such a charge and another joins two different defects. Bare: In HSE06 these atoms have left their sites in the clean stack, by up to 2.9 Å: in charge +2, N104. The energies and levels of such a charge include that rearrangement. Bare: In charge +1 the atoms ended in different forms in HSE06 and r²SCAN, so part of their difference is one of structure. With the passivant: In HSE06's charge +4, +3 and +2 a neighbouring N has moved into the vacant site and left its own, which makes another defect. So a level between such a charge and another joins two different defects. With the passivant: In HSE06 these atoms have left their sites in the clean stack, by up to 3.0 Å: in charge +4, +3 and +2, N104. The energies and levels of such a charge include that rearrangement. With the passivant: In charge +1 the atoms ended in different forms in HSE06 and r²SCAN, so part of their difference is one of structure.", "HSE06": 1.46, "HISS": 1.98, "TASK": 0.94, "r²SCAN": 0.99}, {"member": "2 H", "note": "Bare: In HSE06's charge +4, +3 and +2 a neighbouring N has moved into the vacant site and left its own, which makes another defect. So a level between such a charge and another joins two different defects. Bare: In HSE06 these atoms have left their sites in the clean stack, by up to 2.9 Å: in charge +2, N104. The energies and levels of such a charge include that rearrangement. Bare: In charge +1 the atoms ended in different forms in HSE06 and r²SCAN, so part of their difference is one of structure. ", "HSE06": 1.51, "HISS": 1.99, "TASK": 1.0, "r²SCAN": 1.0}], "agreement": {"margin": 0.05, "HISS against HSE06": {"on_each_member's_sign": {"agree": 2, "disagree": 0}, "on_each_pair's_order": {"agree": 0, "disagree": 0, "too_close_to_tell": 1}, "mean_difference": 0.5, "mean_absolute_difference_as_percent_of_the_mean_size": 33.7, "mean_absolute_difference_in_changes_between_members_as_percent_of_their_mean_size": 80.0}, "TASK against HSE06": {"on_each_member's_sign": {"agree": 2, "disagree": 0}, "on_each_pair's_order": {"agree": 0, "disagree": 0, "too_close_to_tell": 1}, "mean_difference": -0.515, "mean_absolute_difference_as_percent_of_the_mean_size": 34.7, "mean_absolute_difference_in_changes_between_members_as_percent_of_their_mean_size": 20.0}, "r²SCAN against HSE06": {"on_each_member's_sign": {"agree": 2, "disagree": 0}, "on_each_pair's_order": {"agree": 0, "disagree": 0, "too_close_to_tell": 1}, "mean_difference": -0.49, "mean_absolute_difference_as_percent_of_the_mean_size": 33.0, "mean_absolute_difference_in_changes_between_members_as_percent_of_their_mean_size": 80.0}}}]}